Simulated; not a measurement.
{"material": "amorphous SiO₂/largely crystalline HfO₂ with an oxide layer of 75% Lu and 25% Pm", "family": "dipole layers between amorphous silica and largely crystalline hafnia", "design": {"dopant": "Pm", "codopant": "Lu", "share": 75}, "added_cations_1e14_per_cm2": {"Lu": 5.44, "Pm": 1.81}, "method": "Learned potentials made this structure. NEP89 quenched the two films, and PET-MAD relaxed them, and then, with every mass set to 25 u, melted the middle of the stack at 5000 K, held it at 3200 K for 4.5 ps, cooled it to 1400 K in 9 ps and then to 100 K, and relaxed it. r²SCAN in our DFT code at 500 eV (PAW, Γ point, dipole correction) then relaxed it for up to 12 steps, towards 0.12 eV/Å. Atoms tagged 0 stayed where the potentials put them, and those tagged 2 moved as one body. The undoped stacks' and crystalline oxides' values were calculated beforehand in our DFT code, with the same PAW files. A threshold shift is the vacuum step of a blank, which is the same stack with a layer of HfO₂, less this stack's. The learned potential is poor for open 4f shells, so it melted La in place of Pm, and only the DFT relaxation tells the two apart. There Pm is trivalent, with its 4f electrons held in the core, so their levels are left out of the gap.", "check_against_measurements": "This method missed its check: for six elements, differences between mean shifts were 0.32 V off, where 0.25 was allowed and predicting no change gives 0.44. That supports a large change's direction, and not its size. The other quantities are unchecked. No measured shift was compared for Lu. No measured shift was compared for Pm.", "limits": "There is no silicon channel, gate metal or fixed charge, and the layer was put at the interface by hand. The potentials have no explicit long-range electrostatics. PET-MAD's energies favour large dipoles more than r²SCAN's do, so it probably exaggerates differences between layers. The slab's free faces can set its gap. The melt's height is fixed by an assumed volume for each oxide, which the added thickness mostly repeats.", "note": "This is one small glass. Its step scatters from glass to glass by 0.6 to 1.2 V, depending on the layer, so only the mean of many is a prediction. A state's shares are as our DFT code divides it among the atoms, and another division would give other shares.", "caution": "Some of these results are doubtful; see the notes after them.", "zero_of_the_shifts": "The blank only adds HfO₂ to HfO₂, which should shift nothing, yet its vacuum step lies 0.26 ± 0.05 V from that of the stack with no layer, for an unknown cause. So the zero of these shifts is unsure by about that much, and those from the blank were mostly more negative than the measured ones.", "threshold_shift_of_all_cells_V": {"mean": -0.288, "standard_error": 0.068, "cells": 128, "mean_from_the_stack_with_no_layer": -0.024}, "r2SCAN": {"vacuum_step_hafnia_less_silica_eV": -1.133, "slab_gap_eV": 4.205, "highest_filled_state_shares": {"Si": 0.0, "O": 0.85, "Hf": 0.01, "Pm": 0.01, "Lu": 0.13}, "lowest_empty_state_shares": {"Si": 0.0, "O": 0.39, "Hf": 0.61, "Pm": 0.0, "Lu": 0.0}, "threshold_shift_V": -0.889, "largest_force_left_eV_per_angstrom": 0.691, "dopants": {"Lu": {"effective_coordination_number": 5.31, "oxygen_bond_angstrom": 2.193, "share_of_its_oxygens_on_Si": 0.31, "share_of_its_oxygens_on_Hf": 0.62}, "Pm": {"effective_coordination_number": 5.48, "oxygen_bond_angstrom": 2.37, "share_of_its_oxygens_on_Si": 0.64, "share_of_its_oxygens_on_Hf": 0.18}}, "Si_O_Si_bridges": 43, "oxygens_on_one_Si": 10, "O_O_bonds": 0}, "structure_from_the_learned_potentials": {"cell_angstrom": [10.5, 10.5, 29.0], "elements": "Si O Si O Si O Si Si O O O Si O Si O O O Si O O O O Si O Si O O O O Si O O O O O O Si Si Si Si Si O O O O O Si O O O O O O O O O Si O O O Si Si O O O Si O Si O O Si Si O O Hf Hf O O Hf O Hf O O O O Hf Hf O Hf O Hf O O Hf O O O O O Hf O Hf O O O O Hf O O O O Hf O O Hf O O Hf Hf O O Hf O Hf Hf O Hf O O O Hf O O O Hf O O O O O O Hf Hf O Pm O Lu O O O O O Lu O Lu Pm Lu O O Lu Lu O O O", "tags": "01010000111111011111110110011001001011101000011110000010000101001101001012122112212112211222111221112121111122121111221112221212122122122212122211111111111111111111", "positions_angstrom": [[3.743, 9.258, 7.158], [5.7, 3.164, 10.677], [0.996, 9.025, 6.316], [3.648, 1.582, 10.734], [5.669, 6.847, 7.324], [3.729, 0.395, 7.371], [1.188, 6.043, 5.997], [9.689, 3.949, 5.765], [1.884, 8.296, 13.084], [0.484, 6.19, 12.422], [8.618, 9.572, 15.112], [8.701, 1.558, 9.194], [1.3, 7.873, 10.404], [1.633, 3.9, 10.539], [6.398, 7.084, 8.749], [7.696, 7.644, 13.456], [2.397, 5.742, 14.332], [7.341, 8.642, 14.734], [0.43, 4.692, 9.786], [9.008, 0.713, 10.525], [7.17, 7.528, 15.918], [4.033, 3.028, 18.134], [3.985, 4.706, 6.118], [7.041, 1.464, 12.352], [1.349, 5.077, 13.312], [5.349, 4.508, 5.192], [6.988, 3.467, 7.026], [8.368, 3.052, 9.817], [2.008, 0.689, 12.465], [10.188, 5.199, 8.431], [9.614, 4.097, 7.393], [1.141, 2.344, 10.465], [8.946, 6.193, 8.715], [3.477, 3.138, 6.356], [2.022, 4.272, 12.046], [4.702, 2.614, 8.438], [6.908, 2.82, 13.247], [8.392, 8.269, 12.135], [4.294, 2.887, 9.948], [4.295, 1.884, 7.054], [7.213, 3.765, 10.715], [2.595, 9.152, 6.008], [4.532, 5.652, 7.368], [8.241, 4.316, 5.06], [0.747, 9.041, 7.927], [3.107, 3.99, 9.824], [0.885, 7.693, 12.006], [8.1, 7.518, 10.766], [9.991, 8.562, 12.276], [8.18, 1.117, 6.022], [0.695, 7.567, 5.65], [9.844, 1.242, 8.031], [0.072, 10.287, 5.828], [0.232, 5.026, 5.179], [1.779, 10.375, 9.914], [2.716, 5.594, 5.593], [6.854, 4.629, 5.874], [5.634, 1.477, 6.241], [7.288, 1.22, 8.432], [5.332, 2.969, 13.494], [9.772, 1.103, 6.38], [8.449, 0.66, 12.072], [5.046, 8.304, 6.821], [3.22, 8.6, 8.551], [7.016, 5.244, 10.226], [7.647, 6.543, 9.59], [6.85, 6.189, 6.384], [1.742, 8.918, 9.227], [0.929, 5.877, 7.608], [10.278, 2.436, 5.581], [2.042, 1.089, 10.921], [7.044, 1.832, 6.936], [3.066, 9.682, 14.743], [3.004, 3.017, 21.927], [5.5, 1.374, 18.778], [1.755, 6.509, 23.514], [5.859, 4.763, 23.938], [9.195, 6.819, 18.064], [2.704, 10.08, 19.779], [0.609, 4.76, 23.94], [1.756, 3.011, 23.514], [1.562, 4.797, 20.001], [8.254, 3.01, 21.928], [9.518, 1.181, 20.232], [6.456, 3.34, 19.107], [9.667, 8.259, 22.41], [7.006, 3.011, 23.514], [9.353, 9.934, 18.138], [2.625, 3.056, 19.762], [0.611, 8.26, 23.934], [4.418, 8.263, 22.409], [5.533, 10.013, 22.124], [4.101, 6.464, 18.48], [5.135, 4.734, 18.507], [7.528, 2.736, 14.752], [0.611, 1.262, 23.937], [8.253, 6.514, 21.927], [6.706, 9.933, 18.13], [3.846, 1.55, 15.136], [5.248, 8.266, 18.524], [3.052, 4.765, 23.886], [8.21, 6.73, 19.868], [0.281, 6.508, 22.124], [6.961, 1.11, 20.117], [4.116, 8.343, 20.22], [1.595, 8.338, 19.795], [8.084, 9.909, 19.777], [9.434, 8.29, 20.277], [0.284, 3.012, 22.123], [3.002, 10.01, 21.926], [7.648, 3.898, 12.289], [9.668, 4.759, 22.411], [1.131, 3.019, 18.151], [6.029, 1.454, 16.791], [0.201, 1.226, 18.308], [1.613, 1.292, 19.956], [8.303, 1.265, 23.885], [1.754, 10.01, 23.511], [0.384, 8.342, 17.981], [4.12, 1.374, 20.292], [4.372, 8.17, 16.693], [9.668, 1.262, 22.41], [5.86, 1.261, 23.939], [7.004, 6.512, 23.513], [8.214, 2.783, 19.819], [3.053, 8.261, 23.884], [2.601, 6.547, 19.803], [3.052, 1.263, 23.879], [6.871, 8.251, 19.984], [8.3, 4.762, 23.882], [4.418, 4.763, 22.41], [9.096, 4.733, 20.013], [8.303, 8.262, 23.886], [8.252, 10.013, 21.928], [7.676, 5.88, 16.773], [5.532, 3.012, 22.125], [3.003, 6.512, 21.927], [5.861, 8.264, 23.936], [4.218, 10.21, 18.376], [0.279, 10.01, 22.124], [5.949, 4.8, 16.57], [4.42, 1.261, 22.408], [7.006, 10.012, 23.515], [5.532, 6.514, 22.122], [0.625, 10.132, 14.299], [6.051, 9.65, 14.68], [8.076, 0.482, 16.605], [0.367, 4.047, 14.03], [0.836, 8.325, 16.068], [9.207, 4.64, 16.504], [9.528, 1.081, 13.167], [1.472, 10.134, 18.051], [9.626, 2.995, 15.163], [8.812, 2.214, 17.998], [5.22, 3.01, 15.611], [4.273, 0.652, 13.156], [4.513, 10.227, 16.139], [1.389, 6.528, 18.067], [4.134, 4.665, 20.298], [0.104, 4.89, 18.26], [2.682, 7.635, 15.233], [10.272, 1.198, 16.153], [7.725, 9.714, 12.096], [6.709, 6.171, 18.577]]}, "structure_after_r2SCAN": {"cell_angstrom": [10.5, 10.5, 29.0], "elements": "Si O Si O Si O Si Si O O O Si O Si O O O Si O O O O Si O Si O O O O Si O O O O O O Si Si Si Si Si O O O O O Si O O O O O O O O O Si O O O Si Si O O O Si O Si O O Si Si O O Hf Hf O O Hf O Hf O O O O Hf Hf O Hf O Hf O O Hf O O O O O Hf O Hf O O O O Hf O O O O Hf O O Hf O O Hf Hf O O Hf O Hf Hf O Hf O O O Hf O O O Hf O O O O O O Hf Hf O Pm O Lu O O O O O Lu O Lu Pm Lu O O Lu Lu O O O", "tags": "01010000111111011111110110011001001011101000011110000010000101001101001012122112212112211222111221112121111122121111221112221212122122122212122211111111111111111111", "positions_angstrom": [[3.743, 9.258, 7.158], [5.628, 3.237, 10.693], [0.996, 9.025, 6.316], [3.618, 1.572, 10.69], [5.669, 6.847, 7.324], [3.729, 0.395, 7.371], [1.188, 6.043, 5.997], [9.689, 3.949, 5.765], [1.941, 8.29, 13.028], [0.606, 6.136, 12.402], [9.296, 9.021, 15.143], [8.69, 1.553, 9.211], [1.357, 7.765, 10.349], [1.577, 3.814, 10.472], [6.398, 7.084, 8.749], [7.974, 7.43, 13.417], [2.728, 5.616, 14.054], [7.908, 8.249, 14.839], [0.378, 4.648, 9.783], [8.958, 0.658, 10.53], [7.561, 7.11, 15.921], [4.193, 2.785, 17.993], [3.985, 4.706, 6.118], [7.036, 1.423, 12.331], [1.484, 4.998, 13.242], [5.349, 4.508, 5.192], [6.988, 3.467, 7.026], [8.316, 3.026, 9.867], [2.011, 0.685, 12.473], [10.188, 5.199, 8.431], [9.614, 4.097, 7.393], [1.086, 2.258, 10.391], [8.946, 6.193, 8.715], [3.477, 3.138, 6.356], [1.996, 4.097, 11.98], [4.702, 2.614, 8.438], [6.92, 2.739, 13.318], [8.484, 8.228, 12.1], [4.253, 2.9, 9.93], [4.295, 1.884, 7.054], [7.173, 3.776, 10.763], [2.595, 9.152, 6.008], [4.532, 5.652, 7.368], [8.241, 4.316, 5.06], [0.747, 9.041, 7.927], [3.032, 3.953, 9.733], [0.966, 7.637, 11.95], [8.111, 7.628, 10.68], [10.085, 8.535, 12.165], [8.18, 1.117, 6.022], [0.695, 7.567, 5.65], [9.844, 1.242, 8.031], [0.072, 10.287, 5.828], [0.232, 5.026, 5.179], [1.768, 10.29, 9.97], [2.716, 5.594, 5.593], [6.854, 4.629, 5.874], [5.634, 1.477, 6.241], [7.288, 1.22, 8.432], [5.342, 2.803, 13.613], [9.772, 1.103, 6.38], [8.435, 0.601, 12.09], [5.046, 8.304, 6.821], [3.22, 8.6, 8.551], [7.077, 5.285, 10.319], [7.656, 6.56, 9.59], [6.85, 6.189, 6.384], [1.743, 8.872, 9.22], [0.929, 5.877, 7.608], [10.278, 2.436, 5.581], [2.02, 1.05, 10.913], [7.044, 1.832, 6.936], [4.218, 9.232, 14.036], [3.181, 2.692, 21.808], [5.74, 1.033, 18.678], [1.932, 6.184, 23.395], [6.036, 4.438, 23.818], [9.545, 6.49, 17.935], [2.903, 9.798, 19.656], [0.786, 4.434, 23.821], [1.933, 2.686, 23.394], [1.811, 4.529, 19.858], [8.431, 2.685, 21.809], [9.725, 0.851, 20.116], [6.614, 2.924, 19.051], [9.844, 7.934, 22.29], [7.183, 2.686, 23.395], [9.604, 9.555, 17.985], [2.821, 2.745, 19.643], [0.788, 7.934, 23.815], [4.595, 7.938, 22.29], [5.71, 9.688, 22.005], [4.487, 6.216, 18.416], [5.408, 4.421, 18.458], [7.712, 2.639, 14.707], [0.788, 0.936, 23.818], [8.43, 6.189, 21.808], [6.913, 9.732, 18.022], [3.785, 1.149, 15.131], [5.432, 8.074, 18.385], [3.229, 4.44, 23.767], [8.555, 6.374, 19.724], [0.458, 6.182, 22.005], [7.176, 0.743, 20.049], [4.317, 8.08, 20.116], [1.815, 8.02, 19.586], [8.334, 9.576, 19.628], [9.641, 7.999, 20.207], [0.461, 2.686, 22.004], [3.179, 9.685, 21.807], [7.563, 3.865, 12.346], [9.845, 4.434, 22.292], [1.338, 2.696, 18.052], [6.162, 1.234, 16.654], [0.393, 0.917, 18.189], [1.797, 0.99, 19.863], [8.48, 0.94, 23.766], [1.932, 9.684, 23.392], [0.734, 8.05, 17.71], [4.315, 1.054, 20.157], [4.679, 7.918, 16.507], [9.846, 0.937, 22.291], [6.037, 0.936, 23.82], [7.181, 6.187, 23.394], [8.409, 2.44, 19.709], [3.23, 7.936, 23.765], [2.877, 6.26, 19.646], [3.229, 0.938, 23.76], [7.134, 7.834, 19.615], [8.477, 4.437, 23.763], [4.595, 4.438, 22.291], [9.397, 4.364, 19.938], [8.48, 7.937, 23.767], [8.429, 9.688, 21.809], [7.905, 5.371, 16.69], [5.709, 2.687, 22.006], [3.18, 6.187, 21.808], [6.038, 7.939, 23.817], [4.406, 9.9, 18.22], [0.456, 9.685, 22.005], [6.109, 4.459, 16.492], [4.597, 0.936, 22.289], [7.183, 9.687, 23.396], [5.709, 6.188, 22.003], [0.719, 9.925, 14.226], [6.898, 9.502, 15.073], [8.273, 0.147, 16.441], [0.537, 4.068, 14.114], [1.465, 8.258, 15.859], [9.463, 4.202, 16.516], [9.549, 0.974, 13.184], [1.695, 9.879, 17.936], [9.822, 2.74, 14.975], [8.923, 1.753, 17.9], [5.006, 2.726, 15.737], [4.266, 0.668, 13.013], [4.948, 9.936, 15.91], [1.742, 6.228, 17.846], [4.332, 4.354, 20.189], [0.395, 4.616, 18.149], [3.185, 7.504, 14.804], [10.507, 0.948, 15.997], [7.763, 9.647, 12.242], [7.176, 5.462, 18.562]]}, "notes_on_the_results": {"known_limit": "Where our DFT code holds a lanthanide's 4f shell in the core, it uses pslibrary's PAW files with an added f projector. That projector was set by agreement with VASP, so a repeat in VASP isn't wholly independent. "}, "run_times": ["melt and quench of 2 cells with the learned potential PET-MAD, 64 runs (164 atoms): 2,552 to 5,030 s each on 4 vCPUs (AMD EPYC, Intel Xeon).", "r²SCAN relaxation in our DFT code, 128 runs (164 atoms): 147 to 1,136 s each on 16 vCPUs (AMD EPYC, Intel Xeon).", "HSE06 single point in our DFT code, 4 runs (164 atoms): 464 to 1,301 s each on 16 vCPUs (AMD EPYC, Intel Xeon)."]}